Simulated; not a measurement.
{"formula": "BaSrSb3", "space_group": "Pnna", "property": "Bader charges", "method": {"name": "r²SCAN+rVV10, with Bader's analysis of the density", "program": "our DFT code", "known_error": "In our tests on over 100 crystals, our DFT code's and VASP's mean charges of an element differed by 0.01 e in the median, and by about 0.3 e at most, in perchlorates, where our DFT code's match a calculation with all the electrons."}, "notes": ["Sites are numbered by element in the order of the structure's list, and are given only where an element's atoms differ by 0.05 e or more.", "A Bader charge is not an oxidation state: in a salt it's usually smaller, and in an alloy it also counts how the atoms share the space.", "Our own script averages the atoms' charges, and gives any maximum of the density on a bond between two like atoms of a non-metal or metalloid to those atoms.", "Electrons between the atoms, as in an electride, count as an atom's unless the density has a maximum there.", "The values leave out spin–orbit coupling."], "structure": {"cell": {"a": 15.298, "b": 6.782, "c": 6.686}, "sites": [["Ba", "4c", 0.25, 0, 0.0343], ["Sr", "4d", 0.5, 0.25, 0.25], ["Sb", "4d", 0.0711, 0.25, 0.25], ["Sb", "8e", 0.156, 0.5404, 0.9492]], "relaxed_in": "r²SCAN+rVV10", "starting_structure": "a calculated one from the Alexandria database"}, "values": {"mean_charges_e": {"Ba": 1.26, "Sr": 1.4, "Sb": -0.89}, "charges_of_unlike_sites_e": {"Sb1": -1.03, "Sb2": -0.82}, "mean_basin_volumes_Å3": {"Ba": 28.2, "Sr": 21.2, "Sb": 41.3}}, "ground_state": {"method": "r²SCAN+rVV10", "program": "our DFT code", "energy_above_hull_meV_per_atom": 38, "magnetic_order": "none"}, "run_times": {"this_property": ["Our DFT code, r²SCAN+rVV10 single point with Bader charges (20 atoms, 144 k-points): 64 s on 16 vCPUs (Intel Xeon)."]}}